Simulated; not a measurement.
{"formula": "Y5In2Bi", "space_group": "I4/mcm", "property": "Bader charges", "method": {"name": "r²SCAN, with Bader's analysis of the density", "program": "our DFT code", "known_error": "In our tests on over 100 crystals, our DFT code's and VASP's mean charges of an element differed by 0.01 e in the median, and by about 0.3 e at most, in perchlorates, where our DFT code's match a calculation with all the electrons."}, "notes": ["Sites are numbered by element in the order of the structure's list, and are given only where an element's atoms differ by 0.05 e or more.", "A Bader charge is not an oxidation state: in a salt it's usually smaller, and in an alloy it also counts how the atoms share the space.", "Our own script averages the atoms' charges, and gives any maximum of the density on a bond between two like atoms of a non-metal or metalloid to those atoms.", "Electrons between the atoms, as in an electride, count as an atom's unless the density has a maximum there.", "The values leave out spin–orbit coupling."], "caution": "The crystal's structure or ground state is in some doubt; see the notes after the results.", "values": {"mean_charges_e": {"Y": 1.31, "In": -2.08, "Bi": -2.09}, "charges_of_unlike_sites_e": {"Y1": 1.44, "Y2": 1.27}, "mean_basin_volumes_Å3": {"Y": 21.0, "In": 39.3, "Bi": 46.9}, "electrons_outside_the_atoms_per_formula_unit": 0.29}, "structure": {"cell": {"a": 8.18, "c": 13.963}, "sites": [["Y", "4c", 0, 0, 0], ["Y", "16l", 0.1591, 0.6591, 0.149], ["In", "8h", 0.3651, 0.8651, 0], ["Bi", "4a", 0, 0, 0.25]], "relaxed_in": "r²SCAN", "starting_structure": "a calculated one from the Alexandria database"}, "ground_state": {"method": "r²SCAN", "program": "our DFT code", "energy_above_hull_meV_per_atom": 38, "magnetic_order": "ferromagnetic"}, "notes_on_the_results": {"notes": ["The density has maxima away from the nuclei, whose 0.29 electrons per formula unit belong to no atom.", "The remaining notes are on the crystal's structure and ground state.", "DFT often gives a metal weak moments that the real one lacks, so this one's may not be real."]}, "run_times": {"this_property": ["Our DFT code, r²SCAN single point with Bader charges (16 atoms, 200 k-points, spin-polarised): 63 s on 16 vCPUs (AMD EPYC)."]}}